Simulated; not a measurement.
{"formula": "NbMnNi2", "space_group": "P4/mmm", "property": "electric field gradients and quadrupole couplings", "method": {"name": "r²SCAN", "program": "our DFT code", "known_error": "In our tests on 74 crystals, none a known magnet or with a U, 83 quadrupole couplings lay typically 10% from the measured ones, but small ones can be far off, and in four salts with nearly degenerate d orbitals Fe's Mössbauer splittings were mostly 1.6 to 3 times too large."}, "notes": ["The gradients are for atoms at rest. Vzz is the tensor's principal value of largest size. A coupling is the size of eQVzz/h, for the isotope's tabulated quadrupole moment Q (Stone, IAEA, INDC(NDS)-0833, 2021).", "The gradient at Ni is less sure than the known error says. In our repeats of gradients over 0.3 × 10²¹ V/m² that passed our other checks, our DFT code's and VASP's sizes differed by over a quarter at 17 of 48 sites of Ni and 12 of 44 of Ir, against 4% of all others.", "The gradients are those of the magnetic state, whose order, uneven filling of the orbitals or slight distortion can give a site a gradient or an asymmetry that the structure's symmetry forbids. Where it makes a site's atoms differ, the largest is given. An NQR line leaves out the hyperfine field of that order, which would split it.", "The remaining notes are on the crystal's structure and ground state.", "r²SCAN can give a metal moments that are too large, or that the real one lacks, and can choose the wrong order."], "caution": "Some of these results are doubtful; see the notes after them.", "values": {"sites": {"Nb": {"Vzz_1e21_V_per_m2": -0.13, "asymmetry": 0.0, "Vzz_axis": "along c", "isotope": "93Nb", "quadrupole_coupling_size_MHz": 0.988, "highest_NQR_line_MHz": 0.165}, "Mn": {"Vzz_1e21_V_per_m2": 0.33, "asymmetry": 0.0, "isotope": "55Mn", "quadrupole_coupling_size_MHz": 2.63, "highest_NQR_line_MHz": 0.788}, "Ni": {"Vzz_1e21_V_per_m2": 1.9, "asymmetry": 0.47, "isotope": "61Ni", "quadrupole_coupling_size_MHz": 7.46, "highest_NQR_line_MHz": 3.87}}}, "structure": {"cell": {"a": 3.669, "c": 3.756}, "sites": [["Nb", "1a", 0, 0, 0], ["Mn", "1c", 0.5, 0.5, 0], ["Ni", "2e", 0, 0.5, 0.5]], "relaxed_in": "r²SCAN", "starting_structure": "a calculated one from the Alexandria database"}, "ground_state": {"method": "r²SCAN", "program": "our DFT code", "energy_above_hull_meV_per_atom": 101, "magnetic_order": "ferrimagnetic"}, "notes_on_the_results": {"notes": ["At Nb, a coarser mesh of k-points changes the gradient by 12%.", "By Löwdin's projections, Nb's d orbitals hold 4.53 electrons, and dxy + dx²−y² − (dxz + dyz)/2 − dz² is +0.16, with z along the axis of Vzz. These counts move charge from anions to cations, so they compare only between sites with like neighbours, and to about 0.03 electron. A positive imbalance makes Vzz more positive, but uneven p orbitals, which aren't counted, often outweigh it.", "At Mn and Ni, a coarser mesh of k-points may change the gradient by up to a quarter, or by 0.04 × 10²¹ V/m² where it is small."]}, "run_times": {"this_property": ["Our DFT code, r²SCAN single point with electric field gradients, 2 runs (4 atoms, spin-polarised): 40 s (7,260 k-points) and 98 s (18,900 k-points) on 16 vCPUs (AMD EPYC).", "Our DFT code, r²SCAN single point (4 atoms, 3,888 k-points, spin-polarised): 65 s on 4 vCPUs (AMD EPYC).", "Together these used 41 vCPU-minutes."]}}